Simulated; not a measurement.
{"formula": "RbLi2NbS4", "space_group": "I-42m", "property": "effective masses", "method": {"name": "r²SCAN+rVV10 without spin–orbit coupling or phonons, as the bare bands' conductivity masses, averaged over each edge's carriers at 300 K", "program": "The DFT code and BoltzTraP2 26.3.1", "known_error": "In our tests against HSE06 with spin–orbit coupling, r²SCAN's mean masses were 8% off for the electrons of 12 semiconductors and 13% off for the holes of nine, which were mostly too light."}, "notes": ["A carrier's mass is the harmonic mean over directions.", "The distance to the next band is the least at one k-point, among the states within 0.1 eV of the edge.", "Coordinates of k are in the reciprocal axes of the conventional cell.", "The remaining notes are on the crystal's structure and ground state.", "The gap in r²SCAN+rVV10 is typically 20 to 30% too narrow, by our tests."], "values": {"electron_mass_mₑ": 1.7, "electron_masses_by_direction_mₑ": {"in the ab plane": 2.6, "along c": 1.0}, "electron_density_of_states_mass_mₑ": 1.8, "effective_density_of_conduction_states_at_300_K_per_cm3": 6.1e+19, "conduction_bottom_at": "near k = (0.03, 0.02, 1)", "distance_to_the_next_conduction_band_eV": 0.16, "hole_mass_mₑ": 2.0, "hole_masses_by_direction_mₑ": {"in the ab plane": 2.3, "along c": 1.6}, "hole_density_of_states_mass_mₑ": 4.2, "effective_density_of_valence_states_at_300_K_per_cm3": 2.2e+20, "valence_top_at": "near k = (0.03, 0.02, 1)", "distance_to_the_next_valence_band_eV": 0.0}, "structure": {"cell": {"a": 6.74, "c": 8.549}, "sites": [["Rb", "2a", 0, 0, 0], ["Li", "4d", 0, 0.5, 0.25], ["Nb", "2b", 0, 0, 0.5], ["S", "8i", 0.1935, 0.1935, 0.3426]], "relaxed_in": "r²SCAN+rVV10", "starting_structure": "a calculated one from the Alexandria database"}, "ground_state": {"method": "r²SCAN+rVV10", "program": "dft", "energy_above_hull_meV_per_atom": 48, "magnetic_order": "none"}, "run_times": {"this_property": ["r²SCAN+rVV10 single point with band energies, 3 runs (8 atoms, 75 k-points): from 8 s (bands at 1 k-point) to 15 s (bands at 40 k-points) on 4 vCPUs (Intel Xeon), summing to 35 s.", "r²SCAN+rVV10 single point with band energies, 4 runs (8 atoms, 75 k-points): from 10 s (bands at 182 k-points) to 22 s (bands at 320 k-points) on 16 vCPUs (Intel Xeon), summing to 59 s.", "BoltzTraP2, band interpolation and Boltzmann transport (8 atoms, 5 bands, 456 irreducible k-points): 21 s on 4 vCPUs (AMD EPYC).", "Together these used 19 vCPU-minutes."]}}